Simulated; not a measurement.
{"formula": "Y6CN2", "space_group": "C2/m", "property": "vacancy", "of": {"defect": "Y vacancy", "site": ["Y", "4i", 0.2966, 0, 0.3711], "charge": 0}, "method": {"name": "r²SCAN+rVV10 supercell, relaxed in a fixed cell", "program": "dft", "known_error": "In 25 pure metals the vacancy's energy was 0.3 eV from the measured one on average and up to 1.1 eV off; no alloy or metallic compound was checked, and of magnetic compounds only two oxides, whose O vacancies were 0.3 and 0.9 eV too high."}, "notes": ["It is in an antiferromagnetic supercell of 54 atoms that repeats every 10.6 Å.", "An element's sites are numbered in the order in which the structure lists them."], "caution": "Some of these results are doubtful; see the notes after them.", "structure": {"cell": {"a": 13.415, "b": 3.548, "c": 8.554, "beta": 106.98}, "sites": [["Y", "4i", 0.0372, 0, 0.2995], ["Y", "4i", 0.2966, 0, 0.3711], ["Y", "4i", 0.368, 0, 0.9626], ["C", "2a", 0, 0, 0], ["N", "4i", 0.3315, 0, 0.6621]], "relaxed_in": "r²SCAN+rVV10", "starting_structure": "a calculated one from the Alexandria database"}, "values": {"formation_energy_with_its_atom_put_in_its_element_eV": 2.71, "the_same_with_no_atom_moved_eV": 3.76, "element_as": "hcp Y (space group P6_3/mmc, ferromagnetic in r²SCAN+rVV10, unlike the real metal; the moments lower that metal by about 40 meV per Y atom)", "change_of_net_moment_muB": 3.0}, "ground_state": {"method": "r²SCAN+rVV10", "program": "dft", "energy_above_hull_meV_per_atom": 40, "magnetic_order": "antiferromagnetic"}, "notes_on_the_results": {"notes": ["Of the sites that DFT relaxed, the cheapest is Y2.", "Relaxing moves the nearest atoms: 3 N by 0.24 Å outwards on average.", "A learned potential (PET-OMat) gave DFT its first guesses, and found no other low minimum by pushing the atoms around this vacancy. Also relaxed: Y1, 0.33 eV higher (its largest move is C's 0.25 Å); Y3, 0.82 eV higher (its largest move is N's 0.22 Å). That comparison is only on the relaxation's coarser k-points.", "The crystal lies above a mixture that has elemental Y, so Y's chemical potential in it may be above the element's, which would raise the energy by as much.", "The remaining notes are on the crystal's structure and ground state.", "Only some starts reach its moments, and DFT often gives such a metal moments that the real one lacks, so this one's may not be real."]}, "run_times": {"this_property": ["The learned potential PET-OMat, relaxations of a supercell with a vacancy (53 atoms, 3 defect positions): 38 s on 16 vCPUs (AMD EPYC).", "r²SCAN+rVV10 relaxation in a fixed cell, 4 runs (16 k-points, spin-polarised): from 75 s (54 atoms, 4 steps) to 2.5 min (53 atoms, 5 steps) on 16 vCPUs (Intel Xeon), summing to 8.1 min.", "r²SCAN+rVV10 single point, 6 runs (spin-polarised): from 14 s (18 atoms, 48 k-points) to 11 min (53 atoms, 144 k-points) on 16 vCPUs (Intel Xeon), summing to 20 min.", "Together these used 7.7 vCPU-hours.", "Its runs, timed or not, include those on the perfect crystal, but not any shared ones behind its element's energy."]}}